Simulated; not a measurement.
{"formula": "Ag2FeF5", "space_group": "Immm", "property": "magnetic ground state among collinear orders", "method": {"name": "r²SCAN+U (U = 2.5 eV on Fe)", "program": "dft", "known_error": "On oxides and halides with a U in our tests, it told rightly whether a magnet has a net moment or is an antiferromagnet in 158 of 184, missed measured ordered moments by 0.3 μB on average, and gave an order to 10 of 11 that really have none. Its competing phases and elements may have used one too. Put on one zero, their energies agreed within 0.13 meV per atom in nine of ten, but about one magnetic run in fifty ended in another state."}, "notes": ["The moments are spins alone, and a site's is that within a sphere whose radius is about 0.4 of its atom's shortest bond.", "A label such as F2 counts that element's sites, in the structure's order.", "In our tests on five chlorides and bromides, the gap in r²SCAN with a U was up to 1.5 eV too narrow. We have tested no fluoride, whose gap may be several eV too narrow."], "caution": "Some of these results are doubtful; see the notes after them.", "values": {"magnetic_order": "antiferromagnetic", "kind_of_order_is_decided_in_this_method": true, "net_moment_μB_per_formula_unit": 0.0, "site_moments_μB": {"Fe": [4.06, -4.06], "F2": [0.09, -0.09]}, "list_of_orders": [{"order": "the ground state's order (spins opposed in all of the Fe–Fe pairs at 3.92 Å, all at 5.58 Å and half at 6.08 Å)", "energy_meV_per_magnetic_atom": -51}, {"order": "spins opposed in all of the Fe–Fe pairs at 3.92 Å, none at 5.58 Å and half at 6.08 Å", "energy_meV_per_magnetic_atom": -51}, {"order": "spins opposed in half of the Fe–Fe pairs at 3.92 Å, all at 5.58 Å and half at 6.08 Å", "energy_meV_per_magnetic_atom": -27}, {"order": "spins opposed in half of the Fe–Fe pairs at 3.92 Å, none at 5.58 Å and 3/4 at 6.08 Å", "energy_meV_per_magnetic_atom": -26}, {"order": "parallel spins", "energy_meV_per_magnetic_atom": 0}]}, "structure": {"cell": {"a": 3.91, "b": 5.593, "c": 10.06}, "sites": [["Ag", "4i", 0, 0, 0.3527], ["Fe", "2a", 0, 0, 0], ["F", "2b", 0, 0.5, 0.5], ["F", "8l", 0, 0.2433, 0.1355]], "relaxed_in": "r²SCAN+U (U = 2.5 eV on Fe)", "starting_structure": "a calculated one from the Alexandria database"}, "ground_state": {"method": "r²SCAN+U", "program": "dft", "energy_above_hull_meV_per_atom": 0}, "notes_on_the_results": {"notes": ["By their coarse meshes of k-points, the list's energies can be several meV off.", "The crystal's relaxation began in space group C2/c with 16 atoms in the primitive cell, and ended within 0.03 Å of the higher symmetry of space group Immm.", "Spins are opposed in all of the Fe–Fe pairs at 3.91 Å and in all at 5.59 Å. The spins form alternating (110) layers, 3.2 Å apart. The pairs that F bridges at over 140° are Fe–F–Fe at 3.91 Å (180°), all opposed.", "This is the lowest state found from ten collinear starts. The list's distances and energies, per Fe, are from rougher runs with fewer k-points, on the structure relaxed from parallel spins. With the two compared states relaxed and with the full k-points, this state lies 52 meV per Fe below parallel spins. The list leaves out further states, from −26 up."]}}